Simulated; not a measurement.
{"formula": "Si2ON2", "space_group": "Cmc2_1", "property": "the elastic constants, and the bulk, shear and Young's moduli", "method": {"name": "small strains, starting from the crystal as relaxed in r²SCAN", "program": "our DFT code", "run_in": "r²SCAN", "as_run": ["Our DFT code strained the relaxed crystal, in r²SCAN."], "in_general": "The cell is strained slightly along each independent direction, its atoms are relaxed, and the elastic constants are read from the stresses, in the ground state's own method and magnetic order. The moduli are Hill's means for a dense polycrystal at 0 K. They say how a perfect crystal gives at first, and nothing of when it yields or breaks. Our DFT code, VASP or ABINIT gives the forces and stresses, and our own scripts fit the constants to them. Outside our DFT code they also relax the atoms, and they correct VASP's stress for its cutoff."}, "notes": ["Our DFT code strained the relaxed crystal, in r²SCAN."], "values": {"bulk_modulus_in_GPa": 136, "shear_modulus_in_GPa": 102, "Young's_modulus_in_GPa": 244}, "structure": {"cell": {"a": 8.885, "b": 5.501, "c": 4.856}, "sites": [["Si", "8b", 0.1768, 0.1506, 0], ["O", "4a", 0, 0.2108, 0.0513], ["N", "8b", 0.2183, 0.1241, 0.6552]], "relaxed_in": "r²SCAN", "starting_structure": "a measured one from the Crystallography Open Database"}, "notes_on_the_results": {"notes": ["Elastic constants in GPa (atoms relaxed under strains of about 1%, x along a and y in the plane of a and b): C₁₁ = 324, C₁₂ = 79.4, C₁₃ = 52.0, C₂₂ = 247, C₂₃ = 31.4, C₃₃ = 338, C₄₄ = 144, C₅₅ = 63.9, C₆₆ = 79.4.", "A polycrystal, by Hill's mean: bulk modulus 136 GPa, shear modulus 102 GPa, Young's modulus 244 GPa, Poisson's ratio 0.20."]}, "run_times": {"this_calculation": ["Our DFT code, r²SCAN relaxation in a fixed cell for the elastic constants, 3 runs (10 atoms, 160 k-points, 5 steps): 14 to 25 s each on 16 vCPUs (Intel Xeon), summing to 59 s.", "Our DFT code, r²SCAN relaxation in a fixed cell for the elastic constants, 4 runs (10 atoms, 160 k-points): from 9 s (1 step) to 36 s (5 steps) on 4 vCPUs, summing to 80 s.", "Together these used 21 vCPU-minutes."]}}